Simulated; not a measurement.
{"formula": "BiSbS3", "space_group": "Pnma", "property": "surface energy and band edges", "of": {"face": "(0 0 1)", "termination": "S, with Sb at 0.84 Å beneath it as cut"}, "method": {"name": "r²SCAN+rVV10 on a slab, with HSE06 for the band edges that are marked so", "program": "dft", "known_error": "In our tests on ten faces, ionisation energies were on average 0.4 eV off in HSE06 and 0.8 in r²SCAN, and up to 1.1 and 1.7 too low (MgO), and seven faces' affinities 0.3 and 0.4 eV off on average, and up to 0.9 and 1.2; the surface energy is untested."}, "notes": ["Layers, chains or molecules can stay where the learned potential left them, with forces under the limit, so the outer atoms' moves are unsure.", "The cut breaks only long contacts, 4.8 Sb–S (3.09 Å) per nm², for the two new faces together.", "The slab is bare and stoichiometric. A learned potential (PET-OMat) chose its cut and starting positions, from which r²SCAN+rVV10 relaxed it, with its middle held. A reconstruction may have been missed.", "The remaining notes are on the crystal's structure and ground state.", "Without spin–orbit coupling, the gap in r²SCAN+rVV10 of a compound of Pb, Bi or Po can be far wider than the real one, as it is in PbTe and Bi₂Te₃.", "With spin–orbit coupling a gap in r²SCAN+rVV10 is usually too narrow, so it needn't be nearer the real one than the gap without."], "values": {"surface_energy_J_per_m2": 0.2, "ionisation_energy_eV": 5.81, "electron_affinity_eV": 4.32, "ionisation_energy_hse06_eV": 6.03, "electron_affinity_hse06_eV": 4.17, "gap_at_face_eV": 1.49, "tensile_surface_stress_averaged_over_directions_N_per_m": 0.1, "outer_atoms_move_out_from_slab_middle_A": {"S": 0.0}}, "structure": {"cell": {"a": 10.571, "b": 3.935, "c": 12.783}, "sites": [["Bi", "4c", 0.1668, 0.25, 0.0334], ["Sb", "4c", 0.0325, 0.25, 0.6404], ["S", "4c", 0.1383, 0.25, 0.4653], ["S", "4c", 0.3216, 0.25, 0.2059], ["S", "4c", 0.4641, 0.25, 0.6245]], "relaxed_in": "r²SCAN+rVV10", "starting_structure": "a calculated one from the Alexandria database", "slab": {"atoms": 40, "thickness_A": 25.6, "surface_cell": {"a": 3.94, "b": 10.57, "gamma": 90.0}}}, "ground_state": {"method": "r²SCAN+rVV10", "program": "dft", "energy_above_hull_meV_per_atom": 25, "magnetic_order": "none"}, "notes_on_the_results": {"notes": ["The values leave out spin–orbit coupling, which takes the crystal's gap from 1.49 to 1.06 eV, and can move both band edges.", "The remaining notes are on the crystal's structure and ground state.", "Another structure of this formula, one from the Materials Project in space group Pnma too but with its atoms arranged differently, lies 23 meV per atom below the crystal."]}, "run_times": {"this_property": ["The learned potential PET-OMat, first guess at the structure, which DFT may not use (20 atoms): 9 s on 4 vCPUs (AMD EPYC).", "The learned potential PET-OMat, screening and relaxations of candidate slabs, 3 runs (at most 128 atoms): from 2.0 min (1 face) to 8.2 min (14 faces) on 16 vCPUs (AMD EPYC), summing to 12 min.", "r²SCAN+rVV10 relaxation in a fixed cell, 6 runs (cell with vacuum): from 17 s (20 atoms, 10 k-points, 7 steps) to 5.2 min (100 atoms, 5 k-points, 12 steps) on 16 vCPUs (AMD EPYC), summing to 11 min.", "r²SCAN+rVV10 single point, 5 runs (20 atoms): from 15 s (30 k-points) to 47 s (8 k-points, cell with vacuum) on 4 vCPUs (AMD EPYC), summing to 2.3 min.", "r²SCAN+rVV10 single point, 7 runs (cell with vacuum): from 19 s (40 atoms, 12 k-points) to 1.8 min (100 atoms, 6 k-points) on 16 vCPUs (AMD EPYC), summing to 5.9 min.", "r²SCAN+rVV10 single point with band energies, 2 runs (cell with vacuum): 45 s (40 atoms, 12 k-points, bands at 21 k-points) and 4.7 min (100 atoms, 6 k-points, bands at 15 k-points) on 16 vCPUs (AMD EPYC).", "r²SCAN+rVV10 single point with band energies, 2 runs (20 atoms, bands at 1 k-point): 15 s (12 k-points) and 20 s (32 k-points) on 4 vCPUs (AMD EPYC).", "HSE06 single point with band energies (20 atoms, 32 k-points, bands at 4 k-points): 35 s on 32 vCPUs (AMD EPYC).", "HSE06 single point (20 atoms, 8 k-points, cell with vacuum): 5.2 min on 16 vCPUs (AMD EPYC).", "HSE06 single point (60 atoms, 4 k-points, cell with vacuum): 34 min on 32 vCPUs (AMD EPYC).", "Together these used 29 vCPU-hours.", "These runs were for 4 cuts of its faces together."]}}